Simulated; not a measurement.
{"subject": "Diffusion of one Al adatom at a B step (with a triangular microfacet), with Ge in every second site of its edge, of Al(111)", "series": ["Al adatoms at a B step (with a triangular microfacet) of Al(111), with a solute in its edge, in which the solute changes"], "substrate": "The cell has Al₉₄Ge₂ and one adatom, in 11.28 × 13.23 Å at 90°, and is 25.3 Å high. It was cut from the fcc crystal (a = 3.990 Å in r²SCAN+rVV10), with close-packed rows along x, and its lowest 48 atoms are held. The slab is the vicinal (3 3 2) face, whose straight steps have no kinks and lie only five or six rows apart. The added element's arrangement is a chosen model, and wasn't compared with others, such as mixed, clustered or misfitted ones. The clean slab was relaxed in each semilocal method, also from one random shake, which found nothing lower by over 0.02 eV. No other reconstruction was tried, whatever the real face does.", "method": {"r²SCAN+rVV10": "Plane-wave PAW in the DFT code, with a cutoff of 450 eV (the middle of a smooth one), 3 × 3 k-points centred on Γ, Gaussian smearing of 0.15 eV extrapolated to zero, and a dipole correction. Sites and saddles were run without spin, unless a test of each found a lower magnetic state. Each site and saddle is converged to 0.03 eV/Å on DFT's own forces, and each saddle's DFT curvature along its path is negative or nearly zero, unless a doubt says otherwise. Forces had an SCF tolerance of 1e-6 eV an atom, which is looser than the default. Each energy had the default, and the program's search for lower electronic states.", "PBEsol": "Converged in the same way at its own lattice constant (+0.6%), with a cutoff of 420 eV. r²SCAN+rVV10's points didn't give its barriers, so it had a search of its own, from those paths.", "RPBE": "Converged in the same way at its own lattice constant (+1.9%), with a cutoff of 420 eV. r²SCAN+rVV10's points didn't give its barriers, so it had a search of its own, from those paths.", "search": "The learned potential PET-MAD-S v1.6.0, corrected to this case's 58 r²SCAN+rVV10 points, proposed the structures. From 26 unlike places it found 6 sites and traced 5 paths between sites, and 4 exchanges with one surface atom, of which DFT followed the lowest if it came within about 0.6 eV of the hops. Every energy here is DFT's, but which sites a saddle joins, and the stability of each point in other directions, rest on that corrected potential.", "left_out": "The energies have no zero-point or thermal part, and no spin–orbit coupling. The cell is neutral, and the surface has no defects but those named."}, "known_errors": ["Against 5 measured barriers along steps, r²SCAN+rVV10's median error is 35% (0.27 eV), and against 10 measured Ehrlich–Schwoebel barriers it is 0.15 eV (120% of their mean size), with 0.68 eV the worst. PBEsol's are 39% and 136%, and RPBE's 30% and 98%. Always guessing the median measured value would err by 18% and 0.05 eV (44%), so both miss our marks. It was noticed afterwards that one measured descent probably counts from a trap at the step's brink. Counted so, r²SCAN+rVV10's median error falls to 0.10 eV (85%), which still misses. Real steps have kinks, at which descent can be easier. On flat faces, mostly of metals, r²SCAN+rVV10's barriers have a median error of 26% against 87 measurements, which misses our mark of 20%.", "Against 26 measured adsorption energies of metal atoms, nearly all on metals, r²SCAN+rVV10's median error is 26% (0.53 eV; always guessing the measured median gives 15%), and it binds too strongly in 21. That misses our mark of 10%.", "A harder search from other starts, begun on another potential, was made for 7 random cases of this sort (1 slower one had not ended, and may do worse). It changed none of 27 barriers by over 0.03 eV, and 1 more had a value in only one of the searches. Rearranged structures are only met by chance, and it met one over 0.1 eV below the usual search's lowest in none of those cases.", "In 4 random cases at steps, one more layer with a finer k-mesh and more vacuum changed barriers by a mean of 0.02 eV (4% of their mean size) and at most 0.05 eV, and adsorption energies by a mean of 0.01 eV (1% or less of their mean size) and at most 0.01 eV. It changed one case's Ehrlich–Schwoebel barriers by more, from +0.09 to -0.06 eV by a hop, and from -0.07 to -0.16 by exchange. Wider terraces weren't tried. "], "meanings": "An adsorption energy is from the clean slab and the free atom, and is negative where the atom binds. The terrace's hop runs along the step, between the first and second rows behind the edge's own, though here its highest saddle lies between the second and the third in PBEsol and RPBE. A barrier for descending counts from the lowest site at the brink, or from the terrace's if the brink has none. An Ehrlich–Schwoebel barrier is the descent's saddle less that of the terrace's hop. In an exchange the adatom takes the place of an atom of the edge, and pushes it out to the step's foot. Exchange on the terrace and along the foot isn't covered, though on some (100) faces it is the terrace's easier move.", "doubts": ["Some of these results are doubtful; see the notes after them."], "energies_eV": {"barrier for hopping on the terrace": {"r²SCAN+rVV10": 0.119, "PBEsol": 0.036, "RPBE": 0.035}, "barrier for hopping along the step's foot": {"r²SCAN+rVV10": 0.306, "PBEsol": 0.295, "RPBE": 0.247}, "barrier for descending by a hop": {"r²SCAN+rVV10": 0.091, "PBEsol": 0.113, "RPBE": 0.104}, "Ehrlich–Schwoebel barrier, by a hop": {"PBEsol": 0.199, "RPBE": 0.197}, "barrier for descending by exchange": {"r²SCAN+rVV10": 0.021, "PBEsol": 0.005, "RPBE": 0.015}, "Ehrlich–Schwoebel barrier, by exchange": {"PBEsol": 0.091, "RPBE": 0.109}, "energy at the step's foot, from the terrace": {"r²SCAN+rVV10": -0.6, "PBEsol": -0.591, "RPBE": -0.451}, "adsorption energy at the step's foot": {"r²SCAN+rVV10": -3.363, "PBEsol": -3.444, "RPBE": -2.804}, "adsorption energy in the rearranged structure": {"r²SCAN+rVV10": -3.448}}, "agreement_between_methods": ["The barrier for hopping along the step's foot spans 0.059 eV among these 3 methods, or 21% of their mean size.", "The adsorption energy at the step's foot spans 0.640 eV among these 3 methods, or 20% of their mean size.", "Of descent by a hop and descent by exchange, descent by exchange is lower in r²SCAN+rVV10, PBEsol and RPBE.", "They agree on the sign of each energy that more than one of them gives."], "rates_per_second": {"about": "At 25, 100, 250 and 400 °C, for crossing one copy of that saddle from the site that its barrier counts from, by transition-state theory with no tunnelling or recrossing. Every method takes r²SCAN+rVV10's prefactors, which treat the adatom alone, on a held slab, as a quantum harmonic oscillator. The prefactors haven't been checked against measurements, and an error of 0.1 eV in a barrier changes a rate 49-fold at 25 °C and 5.6-fold at 400 °C.", "hopping on the terrace": {"prefactor": "4.2e12, 4.1e12, 4.1e12, 4.1e12 (from vibrations of 3.8, 4.2 and 6.5 THz at the site, and 4.0 and 6.3 THz across the saddle)", "note": "The barrier is under 3 kT from 25 °C in PBEsol and RPBE, and from 250 °C in r²SCAN+rVV10. The motion is then no longer by separate hops, and the rate is only a scale.", "r²SCAN+rVV10": "4.1e10, 1.0e11, 2.9e11, 5.3e11", "PBEsol": "1.0e12, 1.4e12, 1.9e12, 2.2e12", "RPBE": "1.1e12, 1.4e12, 1.9e12, 2.2e12", "fastest_over_slowest": "26, 14, 6.4, 4.3"}, "hopping along the step's foot": {"prefactor": "3.1e12, 3.1e12, 3.1e12, 3.1e12 (from vibrations of 3.8, 5.9 and 6.3 THz at the site, and 5.6 and 8.2 THz across the saddle)", "r²SCAN+rVV10": "2.1e7, 2.3e8, 3.5e9, 1.6e10", "PBEsol": "3.2e7, 3.2e8, 4.5e9, 1.9e10", "RPBE": "2.1e8, 1.4e9, 1.3e10, 4.4e10", "fastest_over_slowest": "9.9, 6.3, 3.7, 2.8"}, "descending by a hop": {"prefactor": "2.7e12, 2.7e12, 2.7e12, 2.7e12 (from vibrations of 3.5, 5.1 and 6.0 THz at the site, and 5.9 and 6.6 THz across the saddle)", "note": "The barrier is under 3 kT from 100 °C in r²SCAN+rVV10, and from 250 °C in PBEsol and RPBE. The motion is then no longer by separate hops, and the rate is only a scale.", "r²SCAN+rVV10": "7.9e10, 1.6e11, 3.6e11, 5.7e11", "PBEsol": "3.3e10, 8.1e10, 2.2e11, 3.9e11", "RPBE": "4.8e10, 1.1e11, 2.7e11, 4.5e11", "fastest_over_slowest": "2.4, 2, 1.6, 1.5"}, "descending by exchange": {"prefactor": "4.2e12, 4.1e12, 4.1e12, 4.1e12 (assumed to be that for hopping on the terrace, so these rates may be tenfold off or more)", "note": "The barrier is under 3 kT from 25 °C in r²SCAN+rVV10, PBEsol and RPBE. The motion is then no longer by separate hops, and the rate is only a scale.", "r²SCAN+rVV10": "1.8e12, 2.2e12, 2.6e12, 2.9e12", "PBEsol": "3.4e12, 3.5e12, 3.7e12, 3.8e12", "RPBE": "2.3e12, 2.6e12, 3.0e12, 3.2e12", "fastest_over_slowest": "1.9, 1.6, 1.4, 1.3"}}, "sites_and_saddles_in_r²SCAN+rVV10": {"terrace site": {"nearest_neighbours_A": "2 Al at 2.65, 1 Al at 2.67", "distance_beyond_the_edge's_row_A": -4.03, "height_over_the_edge's_row_A": 2.1, "most_displaced_atom_of_the_slab": "Al, by 0.10 Å", "adatom's_Hirshfeld_moment_muB": 0.0, "change_in_the_work_function_eV": 0.06, "atoms_around_the_adatom_A": "Al 0.00 0.00 0.00; Al 1.52 -0.40 -2.13; Al -1.49 -0.41 -2.15; Al 0.00 2.06 -1.71; Al 0.02 -2.76 -2.57; Al -2.83 2.01 -1.71; Al 2.88 2.01 -1.71"}, "saddle on the terrace": {"energy_over_the_terrace_site_eV": 0.119, "nearest_neighbours_A": "1 Al at 2.64, 1 Al at 2.70, 1 Al at 2.71", "distance_beyond_the_edge's_row_A": -3.31, "height_over_the_edge's_row_A": 2.17, "most_displaced_atom_of_the_slab": "Ge, by 0.11 Å", "adatom's_Hirshfeld_moment_muB": 0.0, "change_in_the_work_function_eV": 0.09, "adatom's_rough_share_of_the_motion_along_the_path": 0.7, "atoms_around_the_adatom_A": "Al 0.00 0.00 0.00; Al 0.03 -1.16 -2.37; Al -1.44 1.32 -1.87; Al 1.48 1.31 -1.86; Al -2.80 -1.08 -2.30; Al 2.85 -1.08 -2.30; Ge 0.02 3.69 -1.57"}, "site at the brink": {"energy_over_the_terrace_site_eV": 0.118, "nearest_neighbours_A": "1 Ge at 2.58, 1 Al at 2.63, 1 Al at 2.72", "distance_beyond_the_edge's_row_A": -0.38, "height_over_the_edge's_row_A": 2.0, "most_displaced_atom_of_the_slab": "Ge, by 0.31 Å", "adatom's_Hirshfeld_moment_muB": 0.0, "change_in_the_work_function_eV": 0.08, "atoms_around_the_adatom_A": "Al 0.00 0.00 0.00; Ge -1.59 0.78 -1.87; Al 1.70 0.80 -1.84; Al 0.14 -1.66 -2.16; Al -2.75 -1.63 -2.27; Al 2.96 -1.67 -2.28"}, "saddle of the descent by a hop": {"energy_over_the_terrace_site_eV": 0.209, "nearest_neighbours_A": "1 Ge at 2.51, 1 Al at 2.59", "distance_beyond_the_edge's_row_A": 0.68, "height_over_the_edge's_row_A": 1.8, "most_displaced_atom_of_the_slab": "Ge, by 0.35 Å", "adatom's_Hirshfeld_moment_muB": 0.0, "change_in_the_work_function_eV": 0.02, "adatom's_rough_share_of_the_motion_along_the_path": 0.96, "atoms_around_the_adatom_A": "Al 0.00 0.00 0.00; Ge 1.66 -0.38 -1.84; Al -1.78 -0.32 -1.85; Al -0.11 -2.58 -2.15; Al -0.10 1.01 -3.72; Al 2.79 -2.74 -2.26"}, "saddle of the descent by exchange": {"energy_over_the_terrace_site_eV": 0.139, "nearest_neighbours_A": "1 Ge at 2.55, 1 Al at 2.67, 1 Al at 2.71", "distance_beyond_the_edge's_row_A": -0.61, "height_over_the_edge's_row_A": 1.92, "most_displaced_atom_of_the_slab": "Ge, by 0.51 Å", "adatom's_Hirshfeld_moment_muB": 0.0, "change_in_the_work_function_eV": 0.07, "adatom's_rough_share_of_the_motion_along_the_path": 0.55, "atoms_around_the_adatom_A": "Al 0.00 0.00 0.00; Ge -1.33 1.23 -1.79; Al 0.55 -1.54 -2.11; Al 1.92 0.89 -1.69; Al -2.31 -1.35 -2.07; Al 3.34 -1.48 -2.17"}, "site at the step's foot": {"energy_over_the_terrace_site_eV": -0.6, "nearest_neighbours_A": "2 Al at 2.68, 1 Ge at 2.72, 1 Al at 2.74, 1 Al at 2.84", "distance_beyond_the_edge's_row_A": 2.3, "height_over_the_edge's_row_A": -0.05, "most_displaced_atom_of_the_slab": "Al, by 0.20 Å", "adatom's_Hirshfeld_moment_muB": 0.0, "change_in_the_work_function_eV": 0.01, "atoms_around_the_adatom_A": "Al 0.00 0.00 0.00; Al -1.51 -2.18 -0.34; Al -0.06 -0.96 -2.50; Ge 1.46 -2.27 -0.30; Al 1.37 1.47 -1.86; Al -1.48 1.48 -1.91; Al 2.79 -0.89 -2.35; Al -2.90 -0.89 -2.39; Al -0.04 3.88 -1.57"}, "saddle along the step's foot": {"energy_over_the_terrace_site_eV": -0.295, "nearest_neighbours_A": "1 Al at 2.54, 1 Al at 2.55, 2 Al at 2.88", "distance_beyond_the_edge's_row_A": 2.4, "height_over_the_edge's_row_A": -0.09, "most_displaced_atom_of_the_slab": "Al, by 0.18 Å", "adatom's_Hirshfeld_moment_muB": 0.0, "change_in_the_work_function_eV": -0.01, "adatom's_rough_share_of_the_motion_along_the_path": 0.86, "atoms_around_the_adatom_A": "Al 0.00 0.00 0.00; Al 0.00 1.50 -2.04; Al 0.00 -2.54 -0.24; Al -1.42 -1.03 -2.29; Al 1.42 -1.03 -2.29; Al -2.83 1.38 -1.95; Al 2.83 1.38 -1.95; Ge -2.85 -2.49 -0.27; Ge 2.86 -2.49 -0.27"}, "rearranged structure": {"energy_over_the_terrace_site_eV": -0.685, "nearest_neighbours_A": "1 Ge at 2.52, 1 Al at 2.73, 1 Al at 2.76, 1 Al at 2.77, 1 Al at 2.81, 2 Al at 2.88", "distance_beyond_the_edge's_row_A": 0.06, "height_over_the_edge's_row_A": 0.09, "most_displaced_atom_of_the_slab": "Ge, by 2.45 Å, with its neighbours 1 Al at 2.50, 1 Al at 2.52, 1 Al at 2.58 Å", "adatom's_Hirshfeld_moment_muB": 0.0, "change_in_the_work_function_eV": 0.22, "atoms_around_the_adatom_A": "Al 0.00 0.00 0.00; Ge 1.57 -0.87 1.76; Al -2.72 -0.07 -0.11; Al -1.30 1.34 -2.04; Al 0.11 -1.12 -2.53; Al -1.33 -2.42 -0.49; Al 1.53 -2.42 -0.30; Al 1.52 1.32 -2.06; Al 3.06 0.02 -0.04; Al -2.70 -1.12 -2.63; Al 2.94 -1.12 -2.55; Al 0.11 3.70 -1.72"}}, "clean_surface": {"work_function_eV": {"r²SCAN+rVV10": 4.19, "PBEsol": 4.16, "RPBE": 4.03}}, "free_atom": {"moment_muB": {"r²SCAN+rVV10": 1.0, "PBEsol": 1.0, "RPBE": 1.0}}, "notes_on_the_results": {"doubts": ["The search met a structure in which the atom has gone beneath the surface, or displaced or reacted with its atoms, and which is 0.09 eV lower in r²SCAN+rVV10 and 0.47 eV lower in RPBE. So any barriers are those of a metastable adatom, and the barrier to that structure, which wasn't calculated, may be lower."]}, "run_times": ["r²SCAN+rVV10 relaxation of a bulk metal in the DFT code (1 atoms): 7 s on 8 vCPUs (AMD EPYC).", "r²SCAN+rVV10 relaxation of a clean slab (96 atoms): 137 s on 16 vCPUs (AMD EPYC).", "search for sites and paths on the learned potential PET-MAD-S v1.6.0 (97 atoms): 990 s on 8 vCPUs (AMD EPYC).", "r²SCAN+rVV10 single points that steer the search in the DFT code, 7 runs (97 atoms): 38 to 193 s each on 16 vCPUs (AMD EPYC 9755, Intel Xeon, Intel Xeon 6975P-C).", "search for sites and paths on the learned potential PET-MAD-S v1.6.0, corrected to the DFT points so far, 12 runs (97 atoms): 543 to 1,619 s each on 8 vCPUs (AMD EPYC).", "r²SCAN+rVV10 points that settle a minimum, and its search for lower states, in the DFT code, 5 runs (97 atoms): 165 to 328 s each on 16 vCPUs (AMD EPYC, Intel Xeon).", "r²SCAN+rVV10 points that settle a saddle, and its search for lower states, in the DFT code, 9 runs (97 atoms): 185 to 738 s each on 16 vCPUs (AMD EPYC, Intel Xeon).", "r²SCAN+rVV10 single point of a clean slab, with the search for lower states, in the DFT code (96 atoms): 534 s on 16 vCPUs (AMD EPYC 9755).", "r²SCAN+rVV10 states of a free atom in the DFT code (1 atoms): 222 s on 8 vCPUs (AMD EPYC).", "r²SCAN+rVV10 single points for the adatom's vibrations in the DFT code, 6 runs (97 atoms): 114 to 321 s each on 16 vCPUs (AMD EPYC, Intel Xeon).", "PBEsol relaxation of a bulk metal in the DFT code (1 atoms): 5 s on 8 vCPUs (AMD EPYC).", "PBEsol relaxation of a clean slab, 2 runs (96 atoms): 46 to 162 s each on 16 vCPUs (AMD EPYC 9755, Intel Xeon 6975P-C).", "PBEsol single point of a clean slab, with the search for lower states, in the DFT code (96 atoms): 220 s on 16 vCPUs (Intel Xeon 6975P-C).", "PBEsol states of a free atom in the DFT code (1 atoms): 65 s on 8 vCPUs (AMD EPYC).", "PBEsol points that settle a minimum, and its search for lower states, in the DFT code, 4 runs (97 atoms): 82 to 174 s each on 16 vCPUs (AMD EPYC, Intel Xeon).", "PBEsol points that settle a saddle, and its search for lower states, in the DFT code, 11 runs (97 atoms): 101 to 471 s each on 16 vCPUs (AMD EPYC, Intel Xeon).", "PBEsol single points that steer the search in the DFT code, 5 runs (97 atoms): 20 to 135 s each on 16 vCPUs (AMD EPYC, AMD EPYC 9755, Intel Xeon).", "RPBE relaxation of a bulk metal in the DFT code (1 atoms): 6 s on 8 vCPUs (AMD EPYC).", "RPBE relaxation of a clean slab, 2 runs (96 atoms): 36 to 222 s each on 16 vCPUs (AMD EPYC 9755).", "RPBE single point of a clean slab, with the search for lower states, in the DFT code (96 atoms): 380 s on 16 vCPUs (Intel Xeon Platinum 8488C).", "RPBE states of a free atom in the DFT code (1 atoms): 41 s on 8 vCPUs (AMD EPYC).", "RPBE points that settle a minimum, and its search for lower states, in the DFT code, 5 runs (97 atoms): 96 to 156 s each on 16 vCPUs (AMD EPYC, Intel Xeon).", "RPBE points that settle a saddle, and its search for lower states, in the DFT code, 11 runs (97 atoms): 108 to 553 s each on 16 vCPUs (AMD EPYC, Intel Xeon).", "RPBE single points that steer the search in the DFT code, 6 runs (97 atoms): 22 to 134 s each on 16 vCPUs (AMD EPYC, Intel Xeon)."]}